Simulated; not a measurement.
{"formula": "IrF3", "space_group": "R-3c", "property": "point defect", "of": {"defect": "interstitial Li"}, "method": {"name": "r²SCAN supercell at one k-point, searched from several starting structures in PBEsol, corrected for its size, and set against HSE06's band edges", "program": "VASP 6.6.1, with our DFT code for the band edges and the permittivity, and pydefect 0.10.1 for the correction"}, "notes": ["Charges from +1 to −3 were calculated, in a supercell of 64 atoms whose images lie 9.9 Å apart. There, at one mean-value k-point, away from Γ, VASP relaxed 13 defect structures with PBEsol, and then, with r²SCAN, the best at each charge that the defect held. A relaxation stops, often at its first step in the second functional, once it is predicted to gain under 4 meV more in the first or 8 meV in the second, and that gain is counted. One that runs out of steps may have up to 50 meV left. The size correction (after Kumagai and Oba) uses a static permittivity of 5.6 to 6.2 by axis.", "F₂ is taken as no richer than at 1000 K and 1 bar, and all else is at 0 K.", "Only the nearest neighbours are listed, so longer bonds may be left out. In such a compound of Ir, HSE06's gap may be too wide as well as too narrow, and the levels' depths err with it. The edges' error also passes into the formation energies of charged states, and of those with a shallow or localised carrier.", "The remaining notes are on the crystal's structure and ground state.", "In our tests on compounds of Rh, Ir, Pd, Pt or Au with oxygen or a halogen, the gap in r²SCAN was typically 30 to 50% narrower than HSE06's, which may itself be too wide."], "structure": {"cell": {"a": 4.94, "c": 13.723}, "sites": [["Ir", "6b", 0, 0, 0], ["F", "18e", 0.3301, 0, 0.25]], "relaxed_in": "r²SCAN", "starting_structure": "a measured one from the Crystallography Open Database"}, "values": {"host_band_gap_eV": 3.23, "stable_charges": [1, 0], "further_charges_may_be_stable": true, "transition_levels": [{"charges": "+1/0", "above_valence_band_eV": 2.13, "below_conduction_band_eV": 1.09, "kind": "electron localised at the defect"}], "formation_energy_with_fermi_level_at_valence_band_top_eV": {"+1": 1.03, "0": 3.16}, "formation_energy_with_fermi_level_in_mid_gap_eV": 2.64, "growth_for_these_energies": {"favours_the_defect": "most", "chemical_potentials_from_elements_at_0_K_eV": {"Li": -4.66}, "in_equilibrium_with": ["elemental Ir", "solid Li₂IrF₆ (structure by analogy)"]}, "unpaired_electrons": {"+1": 0, "0": 1}, "capture_of_a_carrier": {"charge_before": 0, "captures": "hole", "zero_phonon_line_eV": 2.14, "relaxation_energy_eV": 0.51, "mean_phonon_energy_meV": 43, "huang_rhys_factor": 12.0, "classical_barrier_to_nonradiative_capture_eV": 1.28, "emission_peak_if_radiative_eV": 1.62, "emission_width_at_300_K_eV": 0.42}}, "ground_state": {"method": "r²SCAN", "program": "our DFT code", "energy_above_hull_meV_per_atom": 0, "magnetic_order": "none"}, "notes_on_the_results": {"notes": ["Aligned by the mean electrostatic potential, HSE06's valence-band top lies 1.04 eV below r²SCAN's, and its conduction-band bottom 0.59 eV above r²SCAN's, whose gap is 1.59 eV with the supercell's settings. These values leave out spin–orbit coupling, which narrows the ground state's gap by 0.08 eV. Unless it is said below, a deep level stays put while those edges move, so its depth changes by that edge's shift.", "At the level (+1/0) the electron is localised on a single Ir (one with 6 F neighbours). Its energy is taken from the orbital that it fills, in the distorted cell with that orbital empty, since r²SCAN would spread it out, and moves with the conduction-band bottom from r²SCAN to HSE06. It isn't known whether the defect can turn negative, since no starting structure put a second electron into the first one's distortion.", "At a charge of +1, it has 6 F at 1.84 to 2.14 Å. At a charge of 0 the defect has the localised electron. 63% of its orbital is on one Ir, with 14% in all on two F and 6% on another Ir nearby. The first Ir's 6 bonds to F, of 2.01 to 2.05 Å, lengthen by between 0.02 and 0.20 Å.", "From its element at 0 K, whatever else that would form, it costs 4.66 eV less.", "At a charge of 0 the defect can capture a hole from the valence-band top, which frees 2.14 eV. The atoms then move, by 2.4 amu^½ Å in mass-weighted distance, and give 0.51 eV to phonons, so the emission peaks at 1.62 eV. Of that relaxation, 0.04 eV is the correction for the cell's size, mostly for the ions' polarisation beyond it. The motion and its forces are only those within the cell. By the forces that set off that motion, the phonons' mean energy is 43 meV, and so the Huang–Rhys factor is 12. That makes the band 0.35 eV wide at half its height in the cold, and 0.42 eV at 300 K. The two states' parabolas cross 1.3 eV up, which is the classical barrier to capture without light. Any error in HSE06's gap passes into these energies. Stiff modes rule the phonons' mean energy, so the Huang–Rhys factor is a lower bound. In our tests in GaN, this method's emission peaks were 0.15 to 0.9 eV too low.", "These further numbers aren't settled. A state at a charge of −1 isn't counted, since this method can't put a further, loosely held electron on the same footing as the trapped first one. If it is counted, then by r²SCAN's own states, at +1, 0, −1, −2 and −3, without the trapped one, (+1/−1) lies 0.48 eV below the conduction-band bottom. A carrier in a wide orbital is counted from its band edge there, and moves with it from r²SCAN to HSE06. The energy of so spread an electron depends on the cell. At its one k-point, the perfect crystal's lowest empty level lies 0.00 eV above the conduction-band bottom.", "By this method an electron also traps itself in the perfect crystal, by 0.17 eV, so no more than the rest of its depth binds it to the defect."], "on_the_method": {"known_error": "This sort of defect wasn't checked systematically, but donors' levels deeper than 0.1 eV were 0.4 eV from measured ones on average, and anion vacancies' 0.6 eV; formation energies were 0.5 eV off for Schottky and Frenkel pairs, nearly all in halides, and a like calculation of neutral oxygen vacancies was 0.8 eV off."}}, "run_times": {"this_property": ["Our DFT code, r²SCAN single point (8 atoms, 100 k-points): 5 s on 4 vCPUs (AMD EPYC).", "Our DFT code, HSE06 single point with band energies (8 atoms, 100 k-points, bands at 1 k-point): 19 s on 16 vCPUs (AMD EPYC).", "Our DFT code, r²SCAN single point with band energies (8 atoms, 6×6×6 k-mesh, bands at 4 k-points): 7 s on 4 vCPUs (AMD EPYC).", "Our DFT code, r²SCAN DFPT Γ-point phonons, permittivity and Born charges with their ground state (8 atoms, 196 k-points, further k-points of its own for the field's response): 24 s on 16 vCPUs (Intel Xeon).", "pydefect, finite-size charge corrections, 23 runs: 2 to 4 s each on 4 vCPUs (AMD EPYC), summing to 70 s.", "Its runs, timed or not, include those on the perfect crystal, and any on an element, but not those behind its hull of competing phases."]}}